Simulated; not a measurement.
{"formula": "K6Sn3As5", "space_group": "Pmmn", "property": "electric field gradients and quadrupole couplings", "method": {"name": "r²SCAN+rVV10", "program": "dft", "known_error": "In our tests on 74 crystals, 83 quadrupole couplings of various elements lay typically 10% from the measured ones, and within 25% four times in five, though small ones can be far off."}, "notes": ["The gradients are for atoms at rest. Vzz is the tensor's principal value of largest size. A coupling is the size of eQVzz/h, for the isotope's tabulated quadrupole moment Q (Stone, IAEA, INDC(NDS)-0833, 2021). A site's number counts its element's sites in the structure's order.", "Spin–orbit coupling is left out, which can move the gradients at and beside Sn. In our tests it moved some heavy elements' by next to nothing, and Bi's in Bi₂Se₃ by over half."], "caution": "Some of these results are doubtful; see the notes after them.", "values": {"sites": {"K1": {"Vzz_1e21_V_per_m2": 2.39, "asymmetry": 0.61, "isotope": "39K", "quadrupole_coupling_size_MHz": 3.49, "highest_NQR_line_MHz": 1.85}, "K2": {"Vzz_1e21_V_per_m2": -0.044, "asymmetry": 0.62, "isotope": "39K", "quadrupole_coupling_size_MHz": 0.065, "highest_NQR_line_MHz": 0.034}, "K3": {"Vzz_1e21_V_per_m2": 1.12, "asymmetry": 0.35, "isotope": "39K", "quadrupole_coupling_size_MHz": 1.63, "highest_NQR_line_MHz": 0.83}, "K4": {"Vzz_1e21_V_per_m2": -1.33, "asymmetry": 0.74, "isotope": "39K", "quadrupole_coupling_size_MHz": 1.95, "highest_NQR_line_MHz": 1.06}, "K5": {"Vzz_1e21_V_per_m2": -1.67, "asymmetry": 0.57, "isotope": "39K", "quadrupole_coupling_size_MHz": 2.44, "highest_NQR_line_MHz": 1.28}, "Sn1": {"Vzz_1e21_V_per_m2": -14.3, "asymmetry": 0.11}, "Sn2": {"Vzz_1e21_V_per_m2": 4.66, "asymmetry": 0.39}, "Sn3": {"Vzz_1e21_V_per_m2": 5.35, "asymmetry": 0.12}, "As1": {"Vzz_1e21_V_per_m2": -19.5, "asymmetry": 0.76, "Vzz_axis": "along b", "isotope": "75As", "quadrupole_coupling_size_MHz": 147, "highest_NQR_line_MHz": 80.0}, "As2": {"Vzz_1e21_V_per_m2": -20.2, "asymmetry": 0.61, "Vzz_axis": "along b", "isotope": "75As", "quadrupole_coupling_size_MHz": 152, "highest_NQR_line_MHz": 80.6}, "As3": {"Vzz_1e21_V_per_m2": -21.5, "asymmetry": 0.8, "Vzz_axis": "along a", "isotope": "75As", "quadrupole_coupling_size_MHz": 161, "highest_NQR_line_MHz": 88.9}, "As4": {"Vzz_1e21_V_per_m2": -15.5, "asymmetry": 0.53, "Vzz_axis": "at 85° to its shortest bond (to Sn)", "isotope": "75As", "quadrupole_coupling_size_MHz": 117, "highest_NQR_line_MHz": 61.0}, "As5": {"Vzz_1e21_V_per_m2": -23.0, "asymmetry": 0.28, "Vzz_axis": "at 87° to its shortest bond (to Sn)", "isotope": "75As", "quadrupole_coupling_size_MHz": 173, "highest_NQR_line_MHz": 87.7}}}, "structure": {"origin_choice": 2, "cell": {"a": 10.699, "b": 14.723, "c": 10.873}, "sites": [["K", "2a", 0.25, 0.25, 0.0985], ["K", "2b", 0.25, 0.75, 0.5847], ["K", "4e", 0.25, 0.0306, 0.5867], ["K", "8g", 0.0432, 0.1014, 0.8944], ["K", "8g", 0.0478, 0.1014, 0.2984], ["Sn", "4e", 0.25, 0.6228, 0.8799], ["Sn", "4e", 0.25, 0.6475, 0.2658], ["Sn", "4f", 0.0805, 0.25, 0.6034], ["As", "2a", 0.25, 0.25, 0.4236], ["As", "2a", 0.25, 0.25, 0.7831], ["As", "4e", 0.25, 0.5207, 0.0901], ["As", "4f", 0.5686, 0.25, 0.0986], ["As", "8g", 0.0581, 0.6054, 0.4086]], "relaxed_in": "r²SCAN+rVV10", "starting_structure": "a measured one from the Crystallography Open Database"}, "ground_state": {"method": "r²SCAN+rVV10", "program": "dft", "energy_above_hull_meV_per_atom": 0, "magnetic_order": "none"}, "notes_on_the_results": {"notes": ["By Löwdin's projections, As2's p orbital along the axis of Vzz holds 1.70 electrons, and the two across it 1.25 each on average; As3's p orbital along the axis of Vzz holds 1.68 electrons, and the two across it 1.23 each on average; As5's p orbital along the axis of Vzz holds 1.70 electrons, and the two across it 1.20 each on average. These counts move charge from anions to cations, so they compare only between sites with like neighbours, and to about 0.03 electron. In our tests such counts followed large changes of a gradient, but not always those of about 10%.", "Where the asymmetry is near 1, Vzz's sign and axis say little.", "The remaining notes are on the crystal's structure and ground state.", "At its size, the gap in r²SCAN+rVV10 is typically 20 to 40% too narrow, by our tests, and can be under half the real one."]}, "run_times": {"this_property": ["r²SCAN+rVV10 single point with electric field gradients (56 atoms, 24 k-points): 83 s on 16 vCPUs (Intel Xeon).", "r²SCAN+rVV10 single point (56 atoms, 24 k-points): 2.5 min on 16 vCPUs (Intel Xeon).", "Together these used 63 vCPU-minutes."]}}